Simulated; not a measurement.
{"formula": "Ag2CuF6", "space_group": "P2_1/c", "property": "refractive index and optical absorption", "method": {"name": "r²SCAN by independent particles, moved to HSE06's gap, without excitons, local fields, phonons or spin–orbit coupling", "program": "dft"}, "notes": ["Optical spectrum by independent particles, in the DFT code with r²SCAN, without excitons, local fields, phonons or spin–orbit coupling. Every transition is moved up by 1.76 eV, which makes the least direct gap 1.81 eV, as in HSE06. That is also its band gap.", "HSE06 can hold up moments and open a false gap in a compound of more than divalent copper that is really a metal.", "The remaining notes are on the crystal's structure and ground state.", "r²SCAN can choose the wrong magnetic order, or give one to a crystal that really has none."], "caution": "Some of these results are doubtful; see the notes after them.", "structure": {"cell": {"a": 4.849, "b": 4.848, "c": 11.042, "beta": 109.87}, "sites": [["Ag", "4e", 0.3325, 0.0141, 0.3348], ["Cu", "2a", 0, 0, 0], ["F", "4e", 0.0706, 0.6859, 0.3617], ["F", "4e", 0.2589, 0.2167, 0.4921], ["F", "4e", 0.3548, 0.6761, 0.6616]], "relaxed_in": "r²SCAN", "starting_structure": "a calculated one from the Open Quantum Materials Database"}, "values": {"refractive_index_at_589_nm": null, "onset_of_direct_absorption_at_1_per_μm_eV": null}, "ground_state": {"method": "r²SCAN", "program": "dft", "energy_above_hull_meV_per_atom": 19, "magnetic_order": "antiferromagnetic"}, "notes_on_the_results": {"notes": ["The unshifted direct gap is under 0.15 eV. The dipoles grow as one over that gap, and a shift doesn't shrink them, so the absorption near the edge can be far too high. So none of the figures in these notes is given as a value.", "The transition across r²SCAN's least direct gap is weak: its Kane energy 2|p|²/m is 0.18 eV, as a mean over polarisations. No transition at that point up to 3.0 eV higher has a mean Kane energy of 1 eV. But absorption is strong just above that gap, from transitions at other k-points, so this one doesn't describe the edge, which is given no Kane energy.", "Averaged over polarisations, absorption reaches 1 per μm (10⁴ cm⁻¹) at 1.81 eV, which is at the band gap of 1.81 eV, and 10 per μm at 1.81 eV. At 589 nm (2.10 eV) it is 38 per μm.", "The polarisations' onsets lie close together: their spread, from where one reaches 1 per μm to where all do, is 0.06 eV.", "Up to 9 eV, the mean ε₂ has peaks of 13 at 2.3 eV, 4.3 at 3.8 eV, 0.93 at 5.4 eV and 1.3 at 6.3 eV.", "With the ions held, the mean permittivity is 6.59 in the static limit, for a long-wave index of 2.57 and a birefringence of 0.602. At 589 nm the mean refractive index is 3.28 (3.84 at 55° from a, 3.17 at 35° from c and 3.62 along b), with a birefringence of 0.670. That photon's energy lies above the direct gap, so the index there is the real part of a complex one, and can change fast with the wavelength. The mean index doesn't rise from 656 nm to 486, where it is 3.62 and 1.80, so it has no Abbe number.", "Sunlight (AM1.5G) offers 19.5 mA/cm² above the band gap of 1.81 eV, of which a film 500 nm thick on a mirror, with no reflection at its front, absorbs 19.5. With only the radiative loss of a perfect absorber with that gap, the film's efficiency would be 27.1%.", "The shift exceeds the gap that it corrects, so the strength of the absorption near the edge is uncertain. In a magnet one shift for all transitions is crude, and those within an ion's own shell, which colour many such crystals, are missing.", "The remaining notes are on the crystal's structure and ground state.", "The crystal's relaxation began in space group P4_2/mnm with 18 atoms in the primitive cell, and didn't keep that symmetry.", "Against the structure on which the magnetic orders were first compared, the lowest one's relaxation strains the crystal by up to 6.4% and shifts atoms by up to 0.21 Å.", "Without a U, the gap in r²SCAN of a compound with moments on an open d shell can be several times too narrow."], "on_the_method": {"known_error": "Our tests don't cover a spectrum that fails its checks."}}, "run_times": {"this_property": ["HSE06 single point with band energies (36 atoms, 18 k-points, bands at 6 k-points, spin-polarised): 77 s on 32 vCPUs (AMD EPYC).", "r²SCAN single point with independent-particle optics, 2 runs (36 atoms, 250 k-points, spin-polarised): 2.4 min (1 k-point for the optics, 42 empty bands) and 4.4 h (106 empty bands) on 16 vCPUs (AMD EPYC).", "Together these used 71 vCPU-hours."]}}